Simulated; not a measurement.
{"formula": "C18H18N4O4", "space_group": "P-1", "property": "spin–orbit splittings at the band edges", "method": {"name": "r²SCAN with spin–orbit coupling", "program": "dft", "known_error": "In our tests on 11 semiconductors with no atom heavier than tellurium, r²SCAN's split-off energies were typically 5% under the measured ones (in Carrier and Wei, arXiv:cond-mat/0403409), while its gaps are usually too narrow, and its spin splittings have had only one test against measurement (Sakano et al., arXiv:1205.3005)."}, "notes": ["The bands, and so the gap, were made self-consistent with spin–orbit coupling, with no atom moved.", "The crystal has an inversion, which with time reversal keeps every level twofold, so no band's spins are split.", "Coordinates of k are in the reciprocal axes of the conventional cell.", "The remaining notes are on the crystal's structure and ground state.", "In a crystal of molecules, the gap in r²SCAN+rVV10 was typically 35 to 45% narrower than by G₀W₀ in our tests."], "structure": {"cell": {"a": 7.005, "b": 7.006, "c": 9.128, "alpha": 83.27, "beta": 78.32, "gamma": 64.23}, "sites": [["C", "2i", 0.0342, 0.0909, 0.4863], ["C", "2i", 0.1452, 0.7013, 0.5574], ["C", "2i", 0.251, 0.2961, 0.0552], ["C", "2i", 0.3175, 0.7744, 0.9748], ["C", "2i", 0.3343, 0.3028, 0.1785], ["C", "2i", 0.3764, 0.718, 0.6993], ["C", "2i", 0.3868, 0.254, 0.9177], ["C", "2i", 0.3981, 0.7815, 0.0993], ["C", "2i", 0.451, 0.7316, 0.8347], ["H", "2i", 0.0799, 0.1179, 0.587], ["H", "2i", 0.0933, 0.5728, 0.5672], ["H", "2i", 0.0854, 0.3207, 0.0669], ["H", "2i", 0.1766, 0.05, 0.3988], ["H", "2i", 0.151, 0.8013, 0.9854], ["H", "2i", 0.2311, 0.3371, 0.2869], ["H", "2i", 0.2877, 0.6612, 0.4688], ["H", "2i", 0.2968, 0.815, 0.2082], ["H", "2i", 0.4895, 0.707, 0.5945], ["O", "2i", 0.1111, 0.2754, 0.8051], ["O", "2i", 0.4229, 0.2009, 0.6667], ["N", "2i", 0.1955, 0.7155, 0.7011], ["N", "2i", 0.3012, 0.2431, 0.7877]], "relaxed_in": "r²SCAN+rVV10", "starting_structure": "a measured one from the Crystallography Open Database"}, "values": {"r²SCAN_gap_without_the_coupling_eV": 2.43, "r²SCAN_gap_with_the_coupling_eV": 2.43, "valence_top_at": "near k = (0.38, 0.25, 0.46)", "conduction_bottom_at": "zone-boundary point k = (0.5, 0.5, 0.5)", "valence_spin_splitting_meV": 0, "valence_spin_splitting_coefficient_α_eV_Å": 0, "conduction_spin_splitting_meV": 0, "conduction_spin_splitting_coefficient_α_eV_Å": 0}, "ground_state": {"method": "r²SCAN+rVV10", "program": "dft", "energy_above_hull_meV_per_atom": 356, "magnetic_order": "none"}, "notes_on_the_results": {"notes": ["Without the coupling, neither edge is a threefold level that lies clear of the other bands, so no split-off energy is given.", "The remaining notes are on the crystal's structure and ground state.", "Its volume ends 5% smaller than in the measured structure from which it began. The calculation leaves out thermal and zero-point expansion."]}, "run_times": {"this_property": ["r²SCAN single point, 2 runs (44 atoms): 7 s (32 k-points) and 10 s (100 k-points) on 16 vCPUs (AMD EPYC).", "r²SCAN single point with band energies, 2 runs (44 atoms, 32 k-points): 16 s (bands at 105 k-points) and 17 s (bands at 37 k-points) on 16 vCPUs.", "r²SCAN+SOC single point with band energies (44 atoms, 32 k-points, with a search for the band edges over many further k-points): 46 s on 16 vCPUs (Intel Xeon).", "Together these used 26 vCPU-minutes."]}}